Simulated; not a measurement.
{"formula": "KLiSn", "space_group": "I4/mmm", "property": "optical response and colour of a metal", "method": {"name": "r²SCAN", "program": "dft", "known_error": "In our tests on 21 metals, its reflectance near 633 nm missed the measured one by 4 percentage points in the median, but by 19 to 28 in copper, TiN and AuAl₂, and in an earlier test by 38 in VN."}, "notes": ["The spectrum is that of independent particles, without local fields or spin–orbit coupling. The free electrons' damping isn't calculated, but taken as 0.1 eV. The transitions between bands are smeared by 0.1 eV, and their lifetimes, which would smooth peaks and dips, are left out.", "The lowest plasmon is taken as the first energy at which ε₁ rises through zero with an ε₂ under 2, or under 5 if that zero is sharp. The strongest peak of energy loss can lie far higher."], "structure": {"cell": {"a": 4.995, "c": 15.791}, "sites": [["K", "4e", 0, 0, 0.1766], ["Li", "4c", 0, 0.5, 0], ["Sn", "4e", 0, 0, 0.4098]], "relaxed_in": "r²SCAN", "starting_structure": "a calculated one from the Alexandria database"}, "values": {"unscreened_plasma_energy_of_free_electrons_eV": 2.97, "least_unscreened_plasma_energy_over_polarisations_eV": 0.39, "polarisation_of_plasmon_and_onset": "across c", "lowest_plasmon_eV": 1.54, "interband_onset_eV": null, "width_of_clear_window_above_plasmon_eV": 0.82, "reflectance_percent": {"450 nm": 36, "550 nm": 27, "633 nm": 21, "650 nm": 20}, "permittivity_at_633_nm": {"ε1": 7.9, "ε2": 6.7}, "dip_in_reflectance": {"wavelength_nm": 730, "reflectance_percent": 17}, "interband_ε2": {"0.5 eV": 1.5, "0.75 eV": 0.44, "1 eV": 0.22, "1.25 eV": 0.31, "1.5 eV": 1.4, "2 eV": 6.9, "3 eV": 11, "5 eV": 3.6}, "colour_CIELAB": {"L*": 58, "a*": -1, "b*": -13, "C*": 13}, "sunlight_absorbed_by_an_opaque_piece_percent": 58, "daylight_through_a_10_nm_film_percent": 66, "width_of_hyperbolic_range_eV": 1.15, "absorption_of_a_small_sphere_in_water_um2_per_um3": {"400 to 700 nm": 9.0, "700 to 1350 nm": 20}, "mean_interband_ε2_from_800_to_2500_nm": 0.59}, "ground_state": {"method": "r²SCAN", "program": "dft", "energy_above_hull_meV_per_atom": 10, "magnetic_order": "none"}, "notes_on_the_results": {"notes": ["A reflectance is a flat surface's at normal incidence, and the colour is that of its mirror reflection in daylight. They and ε are means over polarisations. The film is free-standing, and the sunlight is AM1.5G. The sphere is far smaller than the wavelength, and a value for a range is a mean over photon energy. The dip is the lowest clear local minimum from 390 to 750 nm, and its place is only rough.", "The crystal is so anisotropic that the film is calculated from the whole tensor of ε, and not from its mean. The film's value is the daylight that passes through flat grains which are much wider than the wavelength, averaged over all their orientations, for unpolarised light that falls face on. A single crystal 10 nm thick would pass 53 to 84%, depending on its orientation. A film whose grains are far smaller than its thickness would pass 58%, by Bruggeman's effective medium. We haven't tested either model of the grains against a measured film, and grains of a size between them can give a value outside both.", "The free electrons' plasma energy is 2.97 eV (3.6 across c and 0.4 along c). The plasmon is given for light polarised across c, where the crystal conducts best. With the transitions between bands, the lowest plasmon lies at 1.54 eV, where that polarisation's ε₁ rises through zero and ε₂, with the free electrons' part, is 0.79. By axis, the lowest plasmons are: 1.54 eV across c and none under 8 eV along c.", "Up to 8 eV, the mean ε₂ of the transitions between bands has a local peak of 11 at 2.9 eV. For light polarised across c, the ε₂ of the transitions between bands is already over 1 at 0.3 eV, the lowest energy that is looked at, so no onset is given. But it falls under 1 higher up. Counting only energies below 5 eV, it stays there longest from 0.62 eV, and that stretch ends at 2.37 eV. It stays under 1 from the plasmon up to 2.37 eV, which is a clear window of 0.82 eV.", "At 633 nm, by axis, ε is 2.9 + 0.64i across c and 18 + 19i along c. Depending on the polarisation, it reflects 8% across c and 49% along c, a contrast of 41 points.", "Between 0.5 and 5 eV, a small sphere of it in water absorbs with its most prominent peak at 1.24 eV, where its cross-section for each volume is 101 μm² per μm³ and ε is −3.6 + 0.88i for the polarisation that absorbs most. The sphere's plasmon needs ε₁ near −3.5 and a small ε₂.", "From 0.3 eV, the lowest energy that is looked at, to 1.45 eV the crystal is hyperbolic: ε₁ is negative for one polarisation and positive for another, and in both larger in size than ε₂. The loss matters least at 0.92 eV, where ε is −11 + 2.0i across c and 13 + 0.19i along c. Its upper end is set by the negative ε₁, and just beyond it ε is −0.75 + 0.80i across c."]}, "run_times": {"this_property": ["r²SCAN single point with independent-particle optics (6 atoms, 288 k-points, 144-point k-mesh for the optics, 80 bands, k·p interpolation between the k-points): 64 s on 4 vCPUs (Intel Xeon)."]}}